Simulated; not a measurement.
{"formula": "Ba8ZrTi7O24", "space_group": "I4mm", "property": "point defect", "of": {"defect": "O vacancy", "site": ["O", "4b", 0, 0.5, 0.4911]}, "method": {"name": "r²SCAN supercell at one k-point, searched from several starting structures in PBEsol, corrected for its size, and set against HSE06's band edges", "program": "VASP 6.6.1, with our DFT code for the band edges and the permittivity, and pydefect 0.10.1 for the correction", "known_error": "Seven anion vacancies' levels were 0.6 eV from measured ones on average; formation energies were 0.5 eV off for Schottky and Frenkel pairs, nearly all in halides, and a like calculation of neutral oxygen vacancies was 0.8 eV off."}, "notes": ["But for a few atoms, the crystal's cell is nearly 8 copies of a smaller one. The smaller cell's bands and phonon branches are folded into this one's zone, so a gap may be direct, or a state or mode lie at Γ, only by that folding.", "An element's sites are numbered in the order in which the structure lists them.", "The remaining notes are on the crystal's structure and ground state.", "The gap in r²SCAN is typically 20 to 30% too narrow, by our tests."], "caution": "Some of these results are doubtful; see the notes after them.", "values": {"stable_charges": null, "transition_levels": null, "formation_energy_with_fermi_level_at_valence_band_top_eV": null, "formation_energy_with_fermi_level_in_mid_gap_eV": null}, "structure": {"cell": {"a": 8.01, "c": 16.438}, "sites": [["Ba", "8c", 0.2455, 0.2455, 0], ["Ba", "8c", 0.2481, 0.2481, 0.2528], ["Zr", "2a", 0, 0, 0.6266], ["Ti", "2a", 0, 0, 0.1312], ["Ti", "2a", 0, 0, 0.3795], ["Ti", "2a", 0, 0, 0.8773], ["Ti", "4b", 0, 0.5, 0.1321], ["Ti", "4b", 0, 0.5, 0.381], ["O", "2a", 0, 0, 0.2433], ["O", "2a", 0, 0, 0.4918], ["O", "2a", 0, 0, 0.7503], ["O", "2a", 0, 0, 0.9914], ["O", "4b", 0, 0.5, 0.2431], ["O", "4b", 0, 0.5, 0.4911], ["O", "8d", 0.2487, 0, 0.1222], ["O", "8d", 0.2489, 0, 0.3712], ["O", "8d", 0.2512, 0, 0.8719], ["O", "8d", 0.2592, 0, 0.6199]], "relaxed_in": "r²SCAN", "starting_structure": "an ordered model of a disordered alloy, made by putting other elements into a structure from the Materials Project or the Crystallography Open Database and relaxing it with the learned potential PET-OMat"}, "ground_state": {"method": "r²SCAN", "program": "our DFT code", "energy_above_hull_meV_per_atom": 5, "magnetic_order": "none"}, "notes_on_the_results": {"notes": ["The perfect crystal gains by a distortion that a defect or a carrier set off in another calculation, so it is probably unstable at 0 K, and these numbers are for the undistorted form.", "Charges from +2 to 0 were calculated, in a supercell of 80 atoms whose images lie 10.0 Å apart. There, at one mean-value k-point, away from Γ, VASP relaxed 16 defect structures with PBEsol, and then, with r²SCAN, the best at each charge that the defect held. A relaxation stops, often at its first step in the second functional, once it is predicted to gain under 4 meV more in the first or 8 meV in the second, and that gain is counted. One that runs out of steps may have up to 50 meV left. The size correction (after Kumagai and Oba) uses a static permittivity taken as 26 to over 200 by axis. In our DFT code's perturbation theory with r²SCAN a polar vibration is imaginary, at 181i cm⁻¹, so the crystal has no static permittivity of its own, and that vibration is taken as real and very soft. Each of three sites of O had its own search through the charges. The numbers here are for the site O6, on which the defect costs least in r²SCAN, to within 0.1 eV, in mid-gap. Of the ten sites that O has, only three were calculated.", "In our DFT code's perturbation theory with r²SCAN a polar vibration at Γ is imaginary, at 181i cm⁻¹, so the crystal would distort, unless zero-point motion or heat holds it. The numbers below are for its undistorted form, and may include some of that distortion's gain. Any correction for the cell's size uses a stand-in for its permittivity. So they are printed only as calculated, and, whatever is said below, none counts as a value.", "The band edges are HSE06's, by our DFT code, 3.3 eV apart. Aligned by the mean electrostatic potential, HSE06's valence-band top lies 0.72 eV below r²SCAN's, and its conduction-band bottom 0.41 eV above r²SCAN's, whose gap is 2.22 eV with the supercell's settings. Unless it is said below, a deep level stays put while those edges move, so its depth changes by that edge's shift.", "As the Fermi level rises through the gap, the defect's charge goes from +2 to +1, then 0. (+2/+1) is shallow: no deeper state of its electron was found, and a hydrogen-like model with a calculated band mass of 0.71 free-electron masses binds it by under 0.01 eV. (+1/0) is shallow: no deeper state of its electron was found, and a hydrogen-like model with a calculated band mass of 0.71 free-electron masses binds it by under 0.01 eV.", "At a charge of +2, its nearest Ti (at first 1.81 Å away) moves about 0.4 Å outwards.", "Formation energy: −3.02 eV with the Fermi level in mid-gap (−6.37 eV at the valence-band top and 0.31 eV at the conduction-band bottom), under the conditions of growth that favour the defect most, with a chemical potential, counted from the element at 0 K, of −5.41 eV for O, in equilibrium with solid BaTiO₃ from the Materials Project, solid Ti₂O from the Materials Project and solid Ba₂TiO₄ from the Materials Project. Under the conditions that favour it least, it costs 4.31 eV more. Where the energy is below zero, the defect would form until it had moved the Fermi level. These energies put the crystal 5 meV per atom above its competing phases of other formulas, which is within the functional's error, so it is taken as level with them, which narrows the chemical potentials' range or fixes them.", "No run was made at a negative charge, since the search stops where PBEsol shows no level of the defect's own for more electrons, so such a state isn't ruled out.", "The levels on the other sites are only for information, and are from r²SCAN's energies, counted from HSE06's valence-band top. On O9 it costs 0.13 eV more in mid-gap, and has (+2/+1) at 3.06 eV; (+1/0) not settled. On O3 it costs 0.77 eV more in mid-gap, and has (+2/+1) shallow, under 0.01 eV from the conduction-band bottom by a hydrogen-like model; (+1/0) shallow, under 0.01 eV from the conduction-band bottom by a hydrogen-like model. Another site is within 0.1 eV of the cheapest somewhere in the gap, and its donor, acceptor and deepest levels may differ from the reported site's by over 0.25 eV, so the real crystal may have both sites' levels. So a lower state on another site may have been missed."]}, "run_times": {"this_property": ["Our DFT code, r²SCAN single point (40 atoms, 16 k-points): 11 s on 4 vCPUs (AMD EPYC 9R45).", "Our DFT code, HSE06 single point with band energies (40 atoms, 16 k-points, bands at 2 k-points): 3.3 min on 16 vCPUs (Intel Xeon).", "Our DFT code, r²SCAN single point with band energies (40 atoms, 75 k-points, bands at 4 k-points): 15 s on 16 vCPUs (AMD EPYC).", "Our DFT code, r²SCAN DFPT Γ-point phonons, permittivity and Born charges with their ground state (40 atoms, 32 k-points, further k-points of its own for the field's response): 3.7 min on 16 vCPUs (AMD EPYC).", "pydefect, finite-size charge corrections, 18 runs: 2 to 7 s each on 4 vCPUs, summing to 61 s.", "Its runs, timed or not, include those on the perfect crystal, and any on an element, but not those behind its hull of competing phases."]}}